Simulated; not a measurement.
{"material": "amorphous Ti₅₁La₃₀Ba₁₂Zr₇ oxide", "family": "optical oxide films and glasses", "design": {"base": "Ti", "second": "Zr", "second_percent": 7, "third": "La", "third_percent": 30, "fourth": "Ba", "fourth_percent": 12}, "nominal_atomic_percent": {"Ba": 4.4, "La": 10.99, "O": 63.37, "Ti": 18.68, "Zr": 2.56}, "method": "One cell of this glass, which learned potentials quenched from the melt and DFT then relaxed. One cell's values scatter about the glass's. Springs kept the hot anions from pairing. So fast a quench leaves more disorder than a real glass has, and the composition may really crystallise or unmix. VASP then calculated the cells in r²SCAN+rVV10 at one k-point, without spin. A cell counts as relaxed if no force is over 0.15 eV/Å. A learned potential proposes how the ions follow a strain or a field, and directions in which it slides are pinned. That can leave one cell's modulus a fifth too high. The moduli are Voigt's averages, an upper bound. Neighbours are counted within 1.32 times the cation's usual distance to its three nearest anions, and their means are over the cations. The mean bond length averages each kind of bond's median. The formation energy is from the elements' crystals and molecules, whose runs had their own cutoff and k-meshes, with no correction. The electrons' responses are plain r²SCAN's. The spectrum is of independent electrons on a finer mesh, with the empty bands raised by HSE06's shift. Tauc's line is fitted where α is 30,000 to 200,000 per cm, and no gap is given where it ends well below the cells' lowest transitions. The index is at 633 nm, from ε∞ in a finite field, with that spectrum's dispersion.", "check_against_measurements": {"summary": "Against measurements on dense films and bulk glasses of oxides and oxynitrides, this method's mean error, and its root-mean-square error in a change, were: density 1% low and 5% (45 cases); Young's modulus 18% low and 21% (29 cases); index 1% high and 3% (34 cases); dielectric constant κ 3% low and 37% (76 cases); Tauc gap 13% low and 23% (31 cases, and 1 with no value). Over amorphous materials of all sorts, they were 1% high and 2% for 50 bond lengths, and 1% high and 13% for 53 coordination numbers. No formation energy or thermal conductivity was compared.", "properties": {"density": {"bar": "met", "least_change_taken_as_resolved": "12%"}, "Young's modulus": {"bar": "missed, with an error in a change of 21% (23% among films), against a bar of 11% and 64% for predicting no change", "least_change_taken_as_resolved": "26%"}, "refractive index": {"bar": "missed, with an error in a change of 4.1% among films, against a bar of 3.5% and 19% for predicting no change", "least_change_taken_as_resolved": "7%"}, "dielectric constant κ": {"bar": "missed, with an error in a change of 37% (45% among films), against a bar of 15% and 90% for predicting no change", "least_change_taken_as_resolved": "57%"}, "Tauc gap": {"bar": "missed, with an error in a change of 23%, against a bar of 9% and 39% for predicting no change", "least_change_taken_as_resolved": "26%"}, "mean bond length": {"bar": "missed, with an error in a change of 2.7% among films, against a bar of 2% and 22% for predicting no change", "least_change_taken_as_resolved": "4%"}, "mean coordination number": {"bar": "missed, with an error in a change of 13% (15% among films), against a bar of 10% and 69% for predicting no change", "least_change_taken_as_resolved": "17%"}}}, "known_limit": "In the comparison with measurements, five of nine films with much La or Zr had a calculated κ of 1.6 to 1.8 times the measured one, though two of LaLuO₃ had a third too little. So a rise in κ that comes from adding either may not be real.", "atoms_in_the_cell": {"Ba": 5, "La": 12, "O": 65, "Ti": 19, "Zr": 2}, "density_g_per_cm3": 4.931, "youngs_modulus_gpa": 72.343, "mean_coordination": 6.132, "mean_bond_length_angstrom": 2.267, "formation_energy_ev_per_atom": -3.537, "static_dielectric_constant": 20.375, "refractive_index": 2.082, "tauc_gap_ev": 4.645, "bulk_modulus_gpa": 68.014, "shear_modulus_gpa": 27.346, "electronic_dielectric_constant": 4.166, "hse06_gap_between_levels_at_gamma_ev": 4.632, "failures": [], "structure_from_the_learned_potential": {"cubic_cell_side_angstrom": 11.475, "positions_angstrom": {"Ba": [[1.742, 8.686, 2.832], [0.838, 2.132, 3.551], [1.248, 4.717, 8.094], [5.641, 10.578, 9.051], [10.942, 8.732, 8.178]], "La": [[5.197, 2.199, 1.066], [10.867, 5.338, 2.999], [7.94, 11.311, 0.689], [6.588, 6.401, 7.54], [9.883, 3.136, 11.093], [8.774, 2.361, 6.251], [3.442, 10.887, 5.968], [3.776, 5.445, 1.346], [9.999, 10.905, 3.661], [3.15, 7.939, 10.028], [0.54, 11.309, 0.351], [5.394, 8.012, 3.857]], "O": [[9.425, 9.281, 5.627], [3.455, 3.27, 8.494], [9.295, 1.43, 2.061], [7.433, 8.805, 0.886], [3.738, 3.26, 2.645], [7.692, 1.94, 4.251], [6.885, 3.787, 2.375], [5.817, 4.145, 8.246], [10.075, 0.797, 10.733], [10.338, 6.516, 5.257], [6.129, 1.69, 8.738], [1.019, 4.717, 1.004], [5.375, 1.844, 5.89], [2.762, 4.673, 10.606], [3.292, 8.707, 5.131], [8.698, 2.206, 8.758], [3.565, 8.981, 7.825], [2.923, 1.308, 4.675], [7.135, 7.18, 9.752], [9.25, 4.262, 1.623], [5.335, 1.161, 3.308], [9.818, 3.485, 4.086], [7.586, 10.834, 3.217], [0.589, 11.025, 2.714], [7.983, 4.825, 6.291], [2.135, 6.382, 6.182], [2.96, 1.867, 11.128], [9.315, 6.54, 8.095], [10.503, 3.992, 6.964], [10.265, 11.246, 7.914], [5.795, 10.204, 5.23], [3.843, 3.968, 5.369], [1.056, 7.045, 9.725], [9.993, 8.528, 3.139], [3.858, 0.75, 7.934], [8.143, 4.547, 9.866], [9.955, 10.123, 1.014], [0.514, 2.142, 0.983], [8.201, 6.383, 0.383], [7.081, 8.995, 7.591], [7.403, 7.908, 5.106], [1.202, 1.729, 7.35], [5.118, 8.845, 11.135], [0.778, 2.818, 9.901], [7.47, 2.185, 11.26], [10.671, 1.011, 5.368], [2.671, 10.003, 0.338], [7.965, 10.885, 9.836], [5.442, 11.474, 0.423], [6.002, 6.463, 1.762], [3.945, 6.23, 8.399], [3.501, 6.422, 3.45], [9.777, 7.96, 10.488], [4.849, 6.315, 10.86], [4.99, 6.872, 5.936], [1.323, 4.674, 4.098], [4.263, 9.506, 2.546], [5.422, 3.757, 10.766], [11.144, 7.061, 1.274], [7.816, 0.049, 6.012], [1.081, 10.455, 6.265], [1.363, 11.2, 9.504], [8.522, 6.366, 3.161], [2.283, 7.106, 0.645], [10.609, 5.362, 10.486]], "Ti": [[4.3, 4.756, 9.514], [1.661, 3.139, 11.424], [9.598, 5.433, 6.629], [8.588, 2.855, 2.9], [3.482, 7.611, 6.59], [9.055, 6.294, 10.021], [7.512, 9.666, 6.066], [9.189, 0.511, 9.205], [9.171, 7.77, 4.56], [4.939, 2.414, 7.602], [6.647, 0.345, 4.376], [2.818, 5.337, 4.776], [7.609, 5.436, 1.925], [4.372, 10.048, 0.863], [6.945, 3.136, 9.757], [0.143, 0.381, 6.788], [4.234, 2.419, 4.307], [6.402, 7.383, 11.385], [0.7, 6.293, 11.434]], "Zr": [[9.379, 8.232, 1.019], [2.259, 1.367, 9.067]]}}, "structure_relaxed_by_dft": {"cubic_cell_side_angstrom": 11.474, "positions_angstrom": {"Ba": [[1.738, 8.676, 2.83], [0.826, 2.16, 3.555], [1.254, 4.706, 8.107], [5.651, 10.594, 9.064], [10.945, 8.735, 8.177]], "La": [[5.211, 2.197, 1.066], [10.85, 5.366, 2.991], [7.962, 11.306, 0.684], [6.613, 6.399, 7.544], [9.895, 3.124, 11.116], [8.772, 2.36, 6.26], [3.433, 10.877, 5.977], [3.779, 5.445, 1.345], [10.011, 10.909, 3.656], [3.144, 7.944, 10.026], [0.558, 11.326, 0.377], [5.387, 7.985, 3.865]], "O": [[9.42, 9.293, 5.635], [3.456, 3.259, 8.516], [9.309, 1.444, 2.078], [7.442, 8.817, 0.851], [3.714, 3.239, 2.621], [7.688, 1.946, 4.258], [6.876, 3.8, 2.385], [5.804, 4.165, 8.267], [10.078, 0.784, 10.744], [10.335, 6.524, 5.257], [6.149, 1.703, 8.703], [0.998, 4.714, 1.006], [5.346, 1.83, 5.881], [2.766, 4.656, 10.628], [3.289, 8.697, 5.14], [8.712, 2.2, 8.758], [3.58, 8.983, 7.83], [2.906, 1.287, 4.647], [7.143, 7.187, 9.741], [9.237, 4.279, 1.627], [5.333, 1.165, 3.303], [9.812, 3.515, 4.094], [7.591, 10.849, 3.212], [0.608, 11.039, 2.723], [7.992, 4.807, 6.305], [2.128, 6.38, 6.188], [2.944, 1.829, 11.129], [9.321, 6.537, 8.086], [10.517, 3.982, 6.963], [10.267, 11.25, 7.905], [5.788, 10.2, 5.212], [3.806, 3.955, 5.362], [1.057, 7.04, 9.72], [10.036, 8.529, 3.146], [3.864, 0.745, 7.946], [8.144, 4.54, 9.854], [9.973, 10.105, 1.025], [0.497, 2.146, 0.984], [8.188, 6.373, 0.368], [7.048, 8.987, 7.58], [7.408, 7.918, 5.099], [1.206, 1.732, 7.354], [5.11, 8.842, 11.129], [0.781, 2.82, 9.91], [7.464, 2.177, 11.264], [10.662, 1.027, 5.368], [2.675, 9.999, 0.329], [7.974, 10.876, 9.829], [5.453, 11.474, 0.425], [5.996, 6.485, 1.749], [3.914, 6.225, 8.4], [3.498, 6.418, 3.453], [9.78, 7.948, 10.491], [4.861, 6.305, 10.833], [4.998, 6.869, 5.953], [1.299, 4.698, 4.091], [4.274, 9.474, 2.531], [5.427, 3.754, 10.779], [11.155, 7.063, 1.269], [7.799, 0.054, 6.02], [1.075, 10.457, 6.254], [1.347, 11.184, 9.502], [8.514, 6.429, 3.124], [2.283, 7.096, 0.65], [10.608, 5.352, 10.475]], "Ti": [[4.314, 4.767, 9.516], [1.673, 3.128, 11.433], [9.612, 5.424, 6.625], [8.592, 2.866, 2.912], [3.488, 7.603, 6.607], [9.065, 6.286, 10.014], [7.497, 9.665, 6.061], [9.202, 0.507, 9.208], [9.184, 7.788, 4.562], [4.925, 2.414, 7.596], [6.641, 0.349, 4.377], [2.798, 5.339, 4.776], [7.6, 5.444, 1.919], [4.377, 10.047, 0.858], [6.951, 3.14, 9.76], [0.144, 0.39, 6.781], [4.212, 2.407, 4.296], [6.402, 7.386, 11.375], [0.709, 6.282, 11.435]], "Zr": [[9.378, 8.219, 1.03], [2.253, 1.356, 9.075]]}}, "run_times": ["melt and quench on the learned potential PET-MAD-S 1.6 (with VASP's single points, to correct its pressure), 6 runs (96 to 103 atoms): 9,523 to 15,510 s each on 4 vCPUs (AMD EPYC).", "r²SCAN+rVV10 relaxation in VASP, 6 runs (96 to 103 atoms): 526 to 1,473 s each on 16 vCPUs (AMD EPYC).", "r²SCAN response to a field in VASP, 4 runs (96 to 103 atoms): 4,041 to 6,539 s each on 16 vCPUs (AMD EPYC).", "r²SCAN+rVV10 force constants in VASP, 4 runs (96 to 103 atoms): 996 to 2,277 s each on 16 vCPUs (AMD EPYC).", "r²SCAN+rVV10 elastic constants in VASP, 6 runs (96 to 103 atoms): 1,948 to 4,808 s each on 16 vCPUs (AMD EPYC).", "HSE06 levels in VASP, 4 runs (96 to 103 atoms): 458 to 604 s each on 16 vCPUs (AMD EPYC, Intel Xeon).", "r²SCAN optical spectrum in VASP, 4 runs (96 to 103 atoms): 1,034 to 2,429 s each on 16 vCPUs (AMD EPYC, Intel Xeon).", "r²SCAN response to a field in VASP (again, by damped steps, as the Born charges had missed their sum rule) (101 atoms): 6,771 s on 16 vCPUs (AMD EPYC)."]}